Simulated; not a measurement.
{"formula": "Zr9Pt11", "space_group": "I4/m", "property": "surface energy and work function", "of": {"face": "(1 0 1)", "termination": "half a plane of Pt, with Pt at 0.36 Å and Zr at 0.47 Å beneath it as cut"}, "method": {"name": "r²SCAN on a slab", "program": "dft", "known_error": "In our r²SCAN tests, work functions were 0.2 eV too low on average and up to 0.7 (37 faces of 16 crystals), and five elements' mean surface energies within 21% of measurement; compounds' are untested."}, "notes": ["The surface stress is rough: in our test on one face of a metal, it went from 0.8 to 1.9 N/m with the mesh and the thickness.", "The cut leaves half of one plane on each side, and a face that ends in a whole plane can have very different values.", "The slab is bare and stoichiometric. A learned potential (PET-OMat) chose its cut and starting positions, from which r²SCAN relaxed it, with its middle held. A reconstruction may have been missed, and no other thickness was tried.", "The values leave out spin–orbit coupling."], "caution": "Some of these results are doubtful; see the notes after them.", "structure": {"cell": {"a": 10.433, "c": 6.813}, "sites": [["Zr", "2a", 0, 0, 0], ["Zr", "8h", 0.0951, 0.3076, 0], ["Zr", "8h", 0.2492, 0.5819, 0], ["Pt", "2b", 0, 0, 0.5], ["Pt", "4d", 0, 0.5, 0.25], ["Pt", "16i", 0.115, 0.7708, 0.2086]], "relaxed_in": "r²SCAN", "starting_structure": "a calculated one from the Materials Project", "slab": {"atoms": 80, "thickness_A": 11.4, "surface_cell": {"a": 8.13, "b": 16.25, "gamma": 100.1}}}, "values": {"surface_energy_J_per_m2": 1.68, "work_function_eV": 3.76, "tensile_surface_stress_averaged_over_directions_N_per_m": 1.5, "outer_atoms_move_out_from_slab_middle_A": {"Pt": -0.8}}, "ground_state": {"method": "r²SCAN", "program": "dft", "energy_above_hull_meV_per_atom": 98, "magnetic_order": "none"}, "notes_on_the_results": {"notes": ["Relaxing forms new Pt–Pt bonds of 2.88 Å in place of severed ones.", "Relaxed in the learned potential, the crystal itself gains a little by distorting, which may have lowered this surface energy by up to 0.14 J/m².", "The cut breaks 29.2 Zr–Pt (2.75 to 3.41 Å), 13.8 Pt–Pt (2.90 to 3.41 Å) and 9.2 Zr–Zr (3.28 to 3.46 Å) bonds per nm², for the two new faces together.", "Another cut of this face gives 1.68 J/m², as the mean of its two sides.", "Another cut of this face gives 1.69 J/m², as the mean of its two sides."]}, "run_times": {"this_property": ["The learned potential PET-OMat, first guess at the structure, which DFT may not use (20 atoms): 10 s on 4 vCPUs (AMD EPYC).", "The learned potential PET-OMat, screening and relaxations of candidate slabs, 4 runs (at most 112 atoms): from 1.9 min (1 face) to 9.2 min (14 faces) on 16 vCPUs (AMD EPYC), summing to 17 min.", "r²SCAN relaxation in a fixed cell, 7 runs (cell with vacuum): from 9.5 min (40 atoms, 24 k-points, 5 steps) to 3.5 h (80 atoms, 15 k-points, 12 steps) on 16 vCPUs, summing to 6.9 h.", "r²SCAN single point, 4 runs: from 4.2 min (40 atoms, 336 k-points) to 13 min (80 atoms, 28 k-points, cell with vacuum) on 32 vCPUs, summing to 29 min.", "r²SCAN single point, 7 runs: from 2.8 min (20 atoms, 700 k-points) to 6.9 min (40 atoms, 49 k-points, cell with vacuum) on 16 vCPUs, summing to 27 min.", "Together these used 138 vCPU-hours.", "These runs were for 7 cuts of its faces together."]}}